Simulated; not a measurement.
{"series": "F, at the dangling bond that H125 leaves in a stack of SiO₂ on Si(110), and in stacks of the same bonding, by the channel's share of Ge", "what_changes": "the channel's share of Ge", "about": "These values are gathered from the members' own records, and the series may have further members that aren't given here. A pair of members is compared in the methods that have both. The methods disagree on it if two put it in opposite orders, each by more than any stated margin, and it's otherwise too close to tell if one is within that margin. Signs are counted likewise. A percentage is null where the mean size is within the margin. Agreement between methods doesn't show that they're right.", "quantities": [{"quantity": "the binding energy against the free atoms or radicals, in eV, with the Fermi level at mid-gap in the material that each member names", "methods_and_checks": [{"for": ["0%: a dangling bond on Si, backed by three Si (a centre of the Pb family), with Si"], "about": "Plane-wave PAW DFT, with waves that fade out about a cutoff of 510 eV and end at 561, the one k-point (¼, ¼, ¼) and 0.01 eV of Gaussian smearing. The meta-GGA r²SCAN and the screened hybrid HSE06 each relaxed all the atoms, at a fixed lattice. The learned potential PET-MAD proposed the forms. Each defect is in its lowest held charge, and a group such as OH is whole unless a note says otherwise. A layer's band edges are calculated apart, in the same functional on a k-mesh, and lined up by the potential at its inner atoms. They are the bulk material's, and lack a thin layer's confinement, though a monolayer's are those of the lone sheet. A crystal's have r²SCAN's shift from spin–orbit coupling, which nothing else has, and a glass's lie in the tails of its bands. Against 10 measured activation energies of H₂'s reaction with dangling bonds and of the H's loss, with zero-point terms, HSE06 was 0.35 eV off on average (16% of their size). That missed our marks, but beat predicting no change between like cases. The others' mean misses were: HISS 0.36 eV (17%), r²SCAN 0.39 eV (18%). At the Si and Ge of a channel, its barriers counted from H₂ in the gas were on average 0.33 eV too low (21%), and its energies to free an H atom 0.48 eV too high (18%). Some of the measured barriers count from H₂ dissolved in the oxide, which could move that first error by 0.1 eV (6%) either way. Those are all in Si, SiGe, SiC or SiO₂, and no other material's, passivant's or step's energy was checked. r²SCAN's anharmonic X–H stretches were on average 2.6% from 12 measured ones, some of them on free surfaces. That failed our check, as it did no better between like cases than predicting no change. Against 10 measured levels of dangling bonds at Si and SiC under SiO₂, HSE06 was 0.58 eV off on average (28% of the gap). That failed our check, as it did no better between like cases than predicting no change. On Si its +1/0 levels were on average 0.31 eV too low (28%), and its 0/−1 levels 0.13 eV too high (12%). On SiC those of a C adatom over a second-layer C, which may not be the measured centre, were 2.01 eV too high (62%). Against 46 measured levels of main-group defects in bulk crystals, placed in the middle of such stacks' channels, HSE06 gave a value for 43, and was 0.13 eV off on average (7% of the gap). That missed our marks, but beat predicting no change between like cases. Against 24 measured levels of transition metals placed likewise, HSE06 was 0.18 eV off on average (13% of the gap). That passed our check. Against 9 measured levels in insulators, which are less surely assigned, HSE06 gave a value for 7, and was 0.54 eV off on average (8% of the insulator's calculated gap), mostly too low. That missed our marks, but beat predicting no change between like cases. Against 36 measured valence offsets at insulators, HSE06 was 0.73 eV off on average (36% of their size), mostly too low. That missed our marks, but beat predicting no change between like cases. HSE06's isotropic hyperfine couplings were a median of 22% from 9 measured ones. That missed our marks, but beat predicting no change between like cases. For SiO₂ on Si(110), the HSE06 barrier for holes from Si into amorphous SiO₂, as a mean over its interfaces, is 0.91 eV (20%) under the median of 4 laboratories' measurements. For SiO₂ on Si(110), the HSE06 barrier for electrons from the valence edge of Si into amorphous SiO₂, as a mean over its interfaces, is 0.33 eV (8%) under the median of 2 laboratories' measurements."}, {"for": ["25%: a dangling bond on Si, backed by two Si and one Ge, with Si₀.₇₅Ge₀.₂₅"], "about": "Plane-wave PAW DFT, with waves that fade out about a cutoff of 510 eV and end at 561, the one k-point (¼, ¼, ¼) and 0.01 eV of Gaussian smearing. The meta-GGA r²SCAN and the screened hybrid HSE06 each relaxed all the atoms, at a fixed lattice. The learned potential PET-MAD proposed the forms. Each defect is in its lowest held charge, and a group such as OH is whole unless a note says otherwise. A layer's band edges are calculated apart, in the same functional on a k-mesh, and lined up by the potential at its inner atoms. They are the bulk material's, and lack a thin layer's confinement, though a monolayer's are those of the lone sheet. A crystal's have r²SCAN's shift from spin–orbit coupling, which nothing else has, and a glass's lie in the tails of its bands. Against 10 measured activation energies of H₂'s reaction with dangling bonds and of the H's loss, with zero-point terms, HSE06 was 0.35 eV off on average (16% of their size). That missed our marks, but beat predicting no change between like cases. The others' mean misses were: HISS 0.36 eV (17%), r²SCAN 0.39 eV (18%). At the Si and Ge of a channel, its barriers counted from H₂ in the gas were on average 0.33 eV too low (21%), and its energies to free an H atom 0.48 eV too high (18%). Some of the measured barriers count from H₂ dissolved in the oxide, which could move that first error by 0.1 eV (6%) either way. Those are all in Si, SiGe, SiC or SiO₂, and no other material's, passivant's or step's energy was checked. r²SCAN's anharmonic X–H stretches were on average 2.6% from 12 measured ones, some of them on free surfaces. That failed our check, as it did no better between like cases than predicting no change. Against 10 measured levels of dangling bonds at Si and SiC under SiO₂, HSE06 was 0.58 eV off on average (28% of the gap). That failed our check, as it did no better between like cases than predicting no change. On Si its +1/0 levels were on average 0.31 eV too low (28%), and its 0/−1 levels 0.13 eV too high (12%). On SiC those of a C adatom over a second-layer C, which may not be the measured centre, were 2.01 eV too high (62%). Against 46 measured levels of main-group defects in bulk crystals, placed in the middle of such stacks' channels, HSE06 gave a value for 43, and was 0.13 eV off on average (7% of the gap). That missed our marks, but beat predicting no change between like cases. Against 24 measured levels of transition metals placed likewise, HSE06 was 0.18 eV off on average (13% of the gap). That passed our check. Against 9 measured levels in insulators, which are less surely assigned, HSE06 gave a value for 7, and was 0.54 eV off on average (8% of the insulator's calculated gap), mostly too low. That missed our marks, but beat predicting no change between like cases. Against 36 measured valence offsets at insulators, HSE06 was 0.73 eV off on average (36% of their size), mostly too low. That missed our marks, but beat predicting no change between like cases. HSE06's isotropic hyperfine couplings were a median of 22% from 9 measured ones. That missed our marks, but beat predicting no change between like cases."}], "members": [{"member": "0%: a dangling bond on Si, backed by three Si (a centre of the Pb family), with Si", "note": "The stack was built round an H atom at this site, so a larger passivant may have less room than one that was there as the insulator grew.", "HSE06": 5.29, "HISS": 5.41, "r²SCAN": 5.48}, {"member": "25%: a dangling bond on Si, backed by two Si and one Ge, with Si₀.₇₅Ge₀.₂₅", "note": "The stack was built round an H atom at this site, so a larger passivant may have less room than one that was there as the insulator grew.", "HSE06": 5.3, "HISS": 5.43, "r²SCAN": 5.5}], "agreement": {"margin": 0.05, "all methods": {"on_each_member's_sign": {"agree": 2, "disagree": 0}, "on_each_pair's_order": {"agree": 0, "disagree": 0, "too_close_to_tell": 1}}, "HISS against HSE06": {"on_each_member's_sign": {"agree": 2, "disagree": 0}, "on_each_pair's_order": {"agree": 0, "disagree": 0, "too_close_to_tell": 1}, "mean_difference": 0.125, "mean_absolute_difference_as_percent_of_the_mean_size": 2.4, "mean_absolute_difference_in_changes_between_members_as_percent_of_their_mean_size": null}, "r²SCAN against HSE06": {"on_each_member's_sign": {"agree": 2, "disagree": 0}, "on_each_pair's_order": {"agree": 0, "disagree": 0, "too_close_to_tell": 1}, "mean_difference": 0.195, "mean_absolute_difference_as_percent_of_the_mean_size": 3.7, "mean_absolute_difference_in_changes_between_members_as_percent_of_their_mean_size": null}}}, {"quantity": "the energy that passivation takes up, in eV, with atoms exchanged with their elements and the Fermi level at mid-gap in the material that each member names", "methods_and_checks": [{"for": ["0%: a dangling bond on Si, backed by three Si (a centre of the Pb family), with Si"], "about": "Plane-wave PAW DFT, with waves that fade out about a cutoff of 510 eV and end at 561, the one k-point (¼, ¼, ¼) and 0.01 eV of Gaussian smearing. The meta-GGA r²SCAN and the screened hybrid HSE06 each relaxed all the atoms, at a fixed lattice. The learned potential PET-MAD proposed the forms. Each defect is in its lowest held charge, and a group such as OH is whole unless a note says otherwise. A layer's band edges are calculated apart, in the same functional on a k-mesh, and lined up by the potential at its inner atoms. They are the bulk material's, and lack a thin layer's confinement, though a monolayer's are those of the lone sheet. A crystal's have r²SCAN's shift from spin–orbit coupling, which nothing else has, and a glass's lie in the tails of its bands. Against 10 measured activation energies of H₂'s reaction with dangling bonds and of the H's loss, with zero-point terms, HSE06 was 0.35 eV off on average (16% of their size). That missed our marks, but beat predicting no change between like cases. The others' mean misses were: HISS 0.36 eV (17%), r²SCAN 0.39 eV (18%). At the Si and Ge of a channel, its barriers counted from H₂ in the gas were on average 0.33 eV too low (21%), and its energies to free an H atom 0.48 eV too high (18%). Some of the measured barriers count from H₂ dissolved in the oxide, which could move that first error by 0.1 eV (6%) either way. Those are all in Si, SiGe, SiC or SiO₂, and no other material's, passivant's or step's energy was checked. r²SCAN's anharmonic X–H stretches were on average 2.6% from 12 measured ones, some of them on free surfaces. That failed our check, as it did no better between like cases than predicting no change. Against 10 measured levels of dangling bonds at Si and SiC under SiO₂, HSE06 was 0.58 eV off on average (28% of the gap). That failed our check, as it did no better between like cases than predicting no change. On Si its +1/0 levels were on average 0.31 eV too low (28%), and its 0/−1 levels 0.13 eV too high (12%). On SiC those of a C adatom over a second-layer C, which may not be the measured centre, were 2.01 eV too high (62%). Against 46 measured levels of main-group defects in bulk crystals, placed in the middle of such stacks' channels, HSE06 gave a value for 43, and was 0.13 eV off on average (7% of the gap). That missed our marks, but beat predicting no change between like cases. Against 24 measured levels of transition metals placed likewise, HSE06 was 0.18 eV off on average (13% of the gap). That passed our check. Against 9 measured levels in insulators, which are less surely assigned, HSE06 gave a value for 7, and was 0.54 eV off on average (8% of the insulator's calculated gap), mostly too low. That missed our marks, but beat predicting no change between like cases. Against 36 measured valence offsets at insulators, HSE06 was 0.73 eV off on average (36% of their size), mostly too low. That missed our marks, but beat predicting no change between like cases. HSE06's isotropic hyperfine couplings were a median of 22% from 9 measured ones. That missed our marks, but beat predicting no change between like cases. For SiO₂ on Si(110), the HSE06 barrier for holes from Si into amorphous SiO₂, as a mean over its interfaces, is 0.91 eV (20%) under the median of 4 laboratories' measurements. For SiO₂ on Si(110), the HSE06 barrier for electrons from the valence edge of Si into amorphous SiO₂, as a mean over its interfaces, is 0.33 eV (8%) under the median of 2 laboratories' measurements."}, {"for": ["25%: a dangling bond on Si, backed by two Si and one Ge, with Si₀.₇₅Ge₀.₂₅"], "about": "Plane-wave PAW DFT, with waves that fade out about a cutoff of 510 eV and end at 561, the one k-point (¼, ¼, ¼) and 0.01 eV of Gaussian smearing. The meta-GGA r²SCAN and the screened hybrid HSE06 each relaxed all the atoms, at a fixed lattice. The learned potential PET-MAD proposed the forms. Each defect is in its lowest held charge, and a group such as OH is whole unless a note says otherwise. A layer's band edges are calculated apart, in the same functional on a k-mesh, and lined up by the potential at its inner atoms. They are the bulk material's, and lack a thin layer's confinement, though a monolayer's are those of the lone sheet. A crystal's have r²SCAN's shift from spin–orbit coupling, which nothing else has, and a glass's lie in the tails of its bands. Against 10 measured activation energies of H₂'s reaction with dangling bonds and of the H's loss, with zero-point terms, HSE06 was 0.35 eV off on average (16% of their size). That missed our marks, but beat predicting no change between like cases. The others' mean misses were: HISS 0.36 eV (17%), r²SCAN 0.39 eV (18%). At the Si and Ge of a channel, its barriers counted from H₂ in the gas were on average 0.33 eV too low (21%), and its energies to free an H atom 0.48 eV too high (18%). Some of the measured barriers count from H₂ dissolved in the oxide, which could move that first error by 0.1 eV (6%) either way. Those are all in Si, SiGe, SiC or SiO₂, and no other material's, passivant's or step's energy was checked. r²SCAN's anharmonic X–H stretches were on average 2.6% from 12 measured ones, some of them on free surfaces. That failed our check, as it did no better between like cases than predicting no change. Against 10 measured levels of dangling bonds at Si and SiC under SiO₂, HSE06 was 0.58 eV off on average (28% of the gap). That failed our check, as it did no better between like cases than predicting no change. On Si its +1/0 levels were on average 0.31 eV too low (28%), and its 0/−1 levels 0.13 eV too high (12%). On SiC those of a C adatom over a second-layer C, which may not be the measured centre, were 2.01 eV too high (62%). Against 46 measured levels of main-group defects in bulk crystals, placed in the middle of such stacks' channels, HSE06 gave a value for 43, and was 0.13 eV off on average (7% of the gap). That missed our marks, but beat predicting no change between like cases. Against 24 measured levels of transition metals placed likewise, HSE06 was 0.18 eV off on average (13% of the gap). That passed our check. Against 9 measured levels in insulators, which are less surely assigned, HSE06 gave a value for 7, and was 0.54 eV off on average (8% of the insulator's calculated gap), mostly too low. That missed our marks, but beat predicting no change between like cases. Against 36 measured valence offsets at insulators, HSE06 was 0.73 eV off on average (36% of their size), mostly too low. That missed our marks, but beat predicting no change between like cases. HSE06's isotropic hyperfine couplings were a median of 22% from 9 measured ones. That missed our marks, but beat predicting no change between like cases."}], "members": [{"member": "0%: a dangling bond on Si, backed by three Si (a centre of the Pb family), with Si", "note": "The stack was built round an H atom at this site, so a larger passivant may have less room than one that was there as the insulator grew.", "HSE06": -4.51, "HISS": -4.76, "r²SCAN": -4.63}, {"member": "25%: a dangling bond on Si, backed by two Si and one Ge, with Si₀.₇₅Ge₀.₂₅", "note": "The stack was built round an H atom at this site, so a larger passivant may have less room than one that was there as the insulator grew.", "HSE06": -4.52, "HISS": -4.78, "r²SCAN": -4.65}], "agreement": {"margin": 0.05, "all methods": {"on_each_member's_sign": {"agree": 2, "disagree": 0}, "on_each_pair's_order": {"agree": 0, "disagree": 0, "too_close_to_tell": 1}}, "HISS against HSE06": {"on_each_member's_sign": {"agree": 2, "disagree": 0}, "on_each_pair's_order": {"agree": 0, "disagree": 0, "too_close_to_tell": 1}, "mean_difference": -0.255, "mean_absolute_difference_as_percent_of_the_mean_size": 5.6, "mean_absolute_difference_in_changes_between_members_as_percent_of_their_mean_size": null}, "r²SCAN against HSE06": {"on_each_member's_sign": {"agree": 2, "disagree": 0}, "on_each_pair's_order": {"agree": 0, "disagree": 0, "too_close_to_tell": 1}, "mean_difference": -0.125, "mean_absolute_difference_as_percent_of_the_mean_size": 2.8, "mean_absolute_difference_in_changes_between_members_as_percent_of_their_mean_size": null}}}]}